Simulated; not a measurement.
{"formula": "Cs8As2Te", "space_group": "Immm", "property": "spin–orbit splittings at the band edges", "method": {"name": "r²SCAN with spin–orbit coupling", "program": "dft", "known_error": "In our tests on 11 semiconductors with no atom heavier than tellurium, r²SCAN's split-off energies were typically 5% under the measured ones (in Carrier and Wei, arXiv:cond-mat/0403409), while its gaps are usually too narrow, and its spin splittings have had only one test against measurement (Sakano et al., arXiv:1205.3005)."}, "notes": ["The bands, and so the gap, were made self-consistent with spin–orbit coupling, with no atom moved.", "The crystal has an inversion, which with time reversal keeps every level twofold, so no band's spins are split.", "Coordinates of k are in the reciprocal axes of the conventional cell.", "The remaining notes are on the crystal's structure and ground state.", "Without spin–orbit coupling, a narrow gap in r²SCAN+rVV10 of a compound of Sb, Te, Hg or Tl can be too wide as well as too narrow."], "structure": {"cell": {"a": 5.966, "b": 9.212, "c": 18.037}, "sites": [["Cs", "4g", 0, 0.2923, 0], ["Cs", "4i", 0, 0, 0.1663], ["Cs", "8l", 0, 0.2252, 0.3413], ["As", "4j", 0.5, 0, 0.3173], ["Te", "2b", 0, 0.5, 0.5]], "relaxed_in": "r²SCAN+rVV10", "starting_structure": "a calculated one from the Alexandria database"}, "values": {"r²SCAN_gap_without_the_coupling_eV": 0.69, "r²SCAN_gap_with_the_coupling_eV": 0.69, "valence_top_at": "near k = (0.44, 0, 0.94)", "conduction_bottom_at": "Γ", "valence_spin_splitting_meV": 0, "valence_spin_splitting_coefficient_α_eV_Å": 0, "conduction_spin_splitting_meV": 0, "conduction_spin_splitting_coefficient_α_eV_Å": 0}, "ground_state": {"method": "r²SCAN+rVV10", "program": "dft", "energy_above_hull_meV_per_atom": 0, "magnetic_order": "none"}, "notes_on_the_results": {"notes": ["Without the coupling, neither edge is a threefold level that lies clear of the other bands, so no split-off energy is given."]}, "run_times": {"this_property": ["r²SCAN single point, 2 runs (11 atoms): 7 s (24 k-points) and 13 s (80 k-points) on 4 vCPUs (AMD EPYC).", "r²SCAN single point with band energies (11 atoms, 48 k-points, bands at 79 k-points): 18 s on 16 vCPUs (Intel Xeon).", "r²SCAN single point with band energies, 2 runs (11 atoms, 48 k-points): 12 s (bands at 10 k-points) and 14 s (bands at 20 k-points) on 4 vCPUs (AMD EPYC).", "r²SCAN+SOC single point with band energies (11 atoms, 45 k-points, with a search for the band edges over many further k-points): 23 s on 16 vCPUs (Intel Xeon).", "Together these used 14 vCPU-minutes."]}}